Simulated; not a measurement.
{"formula": "K2CO3", "space_group": "C2/c", "property": "point defect", "of": {"defect": "Ag on K's site", "site": ["K", "4e", 0, 0.3344, 0.25]}, "method": {"name": "HSE06 supercell at one k-point, with the atoms held where r²SCAN left them after a search in PBEsol, and corrected for its size", "program": "VASP 6.6.1, with our DFT code for the band gap and the permittivities, and pydefect 0.10.1 for the correction", "known_error": "This sort of defect wasn't checked systematically, but donors' levels deeper than 0.1 eV were 0.3 eV from measured ones on average, and anion vacancies' 0.5 eV; it binds localised holes less deeply than our study in r²SCAN, by up to 2 eV in the widest gaps."}, "notes": ["VASP then ran HSE06 on four of the defect's structures and on the perfect cell, with the atoms held. Those are the states that were stable in r²SCAN or might become so, with any other spin that lay lowest in PBEsol but that neither of the two could hold, and the hybrid hasn't tested any other charge. The valence-band top is the perfect cell's highest level, moved by r²SCAN's step from its k-point to the true top, and the gap of 5.8 eV is HSE06's by our DFT code.", "An electron that might trap itself beside it wasn't sought.", "The remaining notes are on the crystal's structure and ground state.", "The gap in r²SCAN is typically 20 to 30% too narrow, by our tests."], "caution": "Some of these results are doubtful; see the notes after them.", "structure": {"cell": {"a": 5.592, "b": 10.033, "c": 6.752, "beta": 100.83}, "sites": [["K", "4a", 0, 0, 0], ["K", "4e", 0, 0.3344, 0.25], ["C", "4e", 0, 0.6681, 0.25], ["O", "4e", 0, 0.7969, 0.25], ["O", "8f", 0.1719, 0.3959, 0.6872]], "relaxed_in": "r²SCAN", "starting_structure": "a calculated one from the Materials Project"}, "values": {"stable_charges": null, "transition_levels": null}, "ground_state": {"method": "r²SCAN", "program": "our DFT code", "energy_above_hull_meV_per_atom": 0, "magnetic_order": "none"}, "notes_on_the_results": {"notes": ["Charges from +2 to −2 were calculated, in a supercell of 60 atoms whose images lie 9.5 Å apart. There, at one mean-value k-point, away from Γ, VASP relaxed 18 defect structures with PBEsol, and then, with r²SCAN, the best at each charge that the defect held. A relaxation stops, often at its first step in the second functional, once it is predicted to gain under 4 meV more in the first or 8 meV in the second, and that gain is counted. One that runs out of steps may have up to 50 meV left. The size correction (after Kumagai and Oba) uses a static permittivity of 5.9 to 7.9 by axis. Of two sites it is on the one that is lowest at a charge of 0, by 0.22 eV in PBEsol. Its other charges were started only there, and on another site its levels may differ.", "Its levels in HSE06 aren't settled, since the study in r²SCAN, with self-interaction taken out, traps a hole on it, and the hybrid binds it less than that study does, and by under 0.6 eV if at all, on a structure from that study.", "Counting from the valence-band top, the study from r²SCAN's energies, in the same gap, has (+1/0) at 1.61 eV; (0/−2) at 4.20 eV. That study's energy at a charge of +1 isn't plain r²SCAN's, whose self-interaction tends to spread a carrier. The trapped hole's energy is taken from its orbital, as calculated in the same structure without that carrier.", "These further numbers aren't settled. By HSE06's own states, at +1, 0, −1 and −2, (+1/0) lies 0.43 eV above the valence-band top, and (0/−2) lies 1.46 eV below the conduction-band bottom.", "Another form of this crystal is 2 meV per atom lower, so this one may be unstable to a distortion that this supercell can't hold."]}, "run_times": {"this_property": ["Our DFT code, r²SCAN single point (12 atoms, 48 k-points): 5 s on 4 vCPUs (AMD EPYC).", "Our DFT code, HSE06 single point with band energies (12 atoms, 30 k-points, bands at 1 k-point): 27 s on 16 vCPUs (AMD EPYC).", "Our DFT code, r²SCAN single point with band energies (12 atoms, 108 k-points, bands at 4 k-points): 6 s on 4 vCPUs (AMD EPYC).", "Our DFT code, r²SCAN DFPT Γ-point phonons, permittivity and Born charges with their ground state (12 atoms, 48 k-points, further k-points of its own for the field's response): 20 s on 16 vCPUs (AMD EPYC).", "pydefect, finite-size charge corrections, 26 runs: 2 to 4 s each on 4 vCPUs (AMD EPYC), summing to 67 s.", "Its runs, timed or not, include those on the perfect crystal, and the semilocal search for the defect's structures."]}}